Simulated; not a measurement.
{"formula": "ScMgCo4", "space_group": "F-43m", "property": "magnetic moments under pressure", "method": {"name": "r²SCAN, from cells of slightly less and more volume with the shape and atoms relaxed, at 0 K", "program": "dft", "known_error": "In our tests of r²SCAN on three strongly magnetic metals, the net moment's fall with pressure was within 12% of the measured one in two of them, but three times too small in YFe₂, and in 29 crystals whose d ln m/d ln V was 1 or more, another meta-GGA found no magnetic order in half, and typically differed by a factor of two in the rest."}, "notes": ["The remaining notes are on the crystal's structure and ground state.", "r²SCAN can give a metal moments that are too large, or that the real one lacks, and can choose the wrong order."], "caution": "Some of these results are doubtful; see the notes after them.", "structure": {"cell": {"a": 6.86}, "sites": [["Sc", "4a", 0, 0, 0], ["Mg", "4c", 0.25, 0.25, 0.25], ["Co", "16e", 0.6252, 0.6252, 0.6252]], "relaxed_in": "r²SCAN", "starting_structure": "a calculated one from the Open Quantum Materials Database"}, "values": {"log_moment_slope_with_log_volume": 0.8, "hydrostatic_bulk_modulus_GPa": 137}, "ground_state": {"method": "r²SCAN", "program": "dft", "energy_above_hull_meV_per_atom": 0, "magnetic_order": "ferromagnetic"}, "notes_on_the_results": {"notes": ["With 2% less and more volume (steps of 0.02 in ln V), and the shape and atoms relaxed, in the same magnetic order, the pressure changes by +2.87 and −2.62 GPa, which is a bulk modulus of 137 GPa.", "The integral of the spin density's size, which is 1.41 μB per atom, changes by −1.63% when squeezed and by +1.59% when stretched, so d ln m/d ln V is 0.80. The net moment changes by −0.062 and +0.063 μB per formula unit.", "Its elastic constants didn't settle whether the structure is mechanically stable, and these results are for it with its symmetry kept."]}, "run_times": {"this_property": ["r²SCAN relaxation in a fixed cell, 3 runs (6 atoms, 10×10×10 k-mesh, spin-polarised): from 9 s (1 step) to 15 s (3 steps) on 16 vCPUs (AMD EPYC), summing to 38 s."]}}